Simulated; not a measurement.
{"formula": "Co(ClO4)2", "space_group": "R-3", "property": "relaxed structure and formation energy", "method": {"name": "r²SCAN+rVV10", "program": "dft", "known_error": "On layered crystals in our tests, it missed measured formation enthalpies by 0.08 eV per atom and volumes by 1.9% on average. Its competing phases and elements may have used one too. Put on one zero, their energies agreed within 0.13 meV per atom in nine of ten, but about one magnetic run in fifty ended in another state."}, "notes": ["The hull is built from a list of measured and predicted phases of these elements, in the same method. Most of those were relaxed by a learned potential and then loosely by DFT, which in a few left the potential's cell as it was.", "In our tests the cohesive energies of 22 transition metals missed by 0.4 eV per atom on average, and a compound carries its elements' errors in proportion.", "A label such as O1 counts that element's sites, in the structure's order.", "Our list of phases has no other structure of this formula, so none was compared.", "Without a U, the gap in r²SCAN+rVV10 of a compound with moments on an open d shell can be several times too narrow.", "r²SCAN+rVV10 can choose the wrong magnetic order, or give one to a crystal that really has none."], "caution": "Some of these results are doubtful; see the notes after them.", "values": {"formation_energy_eV_per_atom": -0.198, "energy_above_hull_meV_per_atom": 195, "cohesive_energy_eV_per_atom": 2.96, "band_gap_eV": 1.84, "gap_is_direct": false, "least_direct_gap_eV": 1.92, "density_g_per_cm3": 3.11, "volume_Å3_per_atom": 12.52, "magnetic_order": "ferromagnetic", "kind_of_order_is_decided_in_this_method": false, "net_moment_μB_per_formula_unit": 3.0, "dimensions_of_bonding": 2, "is_polar": false, "nearest_neighbours_Å": {"Cl–O": 1.41, "Co–O": 2.07}, "neighbours": {"Co": "6 O at 2.07 Å [CoO₆ octahedron]", "Cl": "4 O (1 at 1.41 and 3 at 1.47 Å)", "O1": "1 Cl at 1.41 Å", "O2": "1 Cl at 1.47 Å and 1 Co at 2.07 Å (Cl–O–Co 134°)"}, "lowest_mixture_of_other_formulas": [{"formula": "O2", "space_group": "C2/m", "share_of_atoms": 0.591, "formation_energy_eV_per_atom": -0.068, "structure_is_from": "the Materials Project"}, {"formula": "Co2O3", "space_group": "R-3c", "share_of_atoms": 0.227, "formation_energy_eV_per_atom": -1.386, "structure_is_by_analogy": true}, {"formula": "Cl2", "space_group": "Cmce", "share_of_atoms": 0.182, "formation_energy_eV_per_atom": -0.207, "structure_is_from": "the Materials Project"}], "energy_above_that_mixture_meV_per_atom": 195}, "measured": ["Measured on Co(ClO4)2 (R-3m): density 2.95 g/cm³."], "structure": {"cell": {"a": 4.782, "c": 20.87}, "sites": [["Co", "3a", 0, 0, 0], ["Cl", "6c", 0, 0, 0.2506], ["O", "6c", 0, 0, 0.1832], ["O", "18f", 0.0122, 0.2928, 0.7247]], "relaxed_in": "r²SCAN+rVV10", "before_relaxation": {"source": "a calculated one from the Materials Project", "space_group": "R-3", "cell": {"a": 4.809, "c": 21.441}, "sites": [["Co", "3a", 0, 0, 0], ["Cl", "6c", 0, 0, 0.2526], ["O", "6c", 0, 0, 0.1873], ["O", "18f", 0.0176, 0.293, 0.7234]]}}, "notes_on_the_results": {"notes": ["DFT reaches this structure both by itself and after a learned potential has taken the relaxation's first steps. No distortion of lower symmetry was looked for, except any that an order of spins or orbitals brings, so the crystal may be unstable against one.", "Through its 6 O, Co shares corners with 6 Cl. Through its 4 O, Cl shares corners with 3 Co.", "The strongest bonds, judged by their lengths, form layers, and the shortest contact between those is O–O at 2.85 Å.", "The formation energy is relative to ferromagnetic fcc Co (lower in r²SCAN+rVV10 than its usual form), Cl₂ molecules and O₂ molecules.", "The relaxed crystal is itself among the listed phases, one from the Materials Project, and the Materials Project or the COD lists a sample in its space group.", "The magnetic order is undecided, since the lowest states are too close to rank with confidence.", "The band gap is indirect, from the zone-boundary point k = (0, 0.5, 1) to the zone-boundary point k = (0, 0, 1.5). Both edges of the gap belong to the minority spin. The least direct gap within one spin lies at the zone-boundary point k = (0, 0.5, 1). Here k is in the reciprocal axes of the conventional cell."]}, "run_times": {"relaxation_and_ground_state": ["r²SCAN+rVV10 single point, 7 runs (11 atoms): from 8 s (81 k-points, light settings) to 11 s (98 k-points, spin-polarised, light settings) on 4 vCPUs (AMD EPYC), summing to 67 s.", "r²SCAN+rVV10 single point, 5 runs (spin-polarised, light settings): from 5 s (22 atoms, 49 k-points) to 26 s (44 atoms, 64 k-points) on 16 vCPUs (AMD EPYC), summing to 61 s.", "r²SCAN+rVV10 relaxation, 6 runs (spin-polarised): from 8 s (11 atoms, 81 k-points, 2 steps) to 15 s (11 atoms, 64 k-points, 10 steps) on 16 vCPUs (AMD EPYC), summing to 64 s.", "r²SCAN+rVV10 single point with band energies, 2 runs (11 atoms, 338 k-points, spin-polarised): 8 s (bands at 27 k-points) and 10 s (bands at 70 k-points) on 16 vCPUs (AMD EPYC).", "Together these used 43 vCPU-minutes."]}}